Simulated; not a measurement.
{"title": "SiH₂* → Si* + H₂(g), bridging the two atoms of one dimer (Si and Si) on Si(001)-2×1", "sort": "elimination from an adsorbed fragment", "process": "epitaxy on Si from the vapour, or its doping, pretreatment or contamination", "equation": "SiH₂* → Si* + H₂(g)", "surface": "Si(001)-2×1: rows of dimers, eight to a cell. It is clean but for the reacting site. The site is the two atoms of one dimer (Si and Si), which the group bridges. In the equation, * marks a group on the surface.", "series": [{"series": "elimination from an adsorbed fragment, as the reaction changes (crystal: Si; face: (001)-2×1; cover of the other sites: none; bridging the two atoms of one dimer (Si and Si))", "what_changes": "the reaction", "here": "SiH₂* → Si* + H₂(g)"}, {"series": "elimination from an adsorbed fragment, as the crystal changes (reaction: SiH₂* → Si* + H₂(g); face: (001)-2×1; cover of the other sites: none; site: the two atoms of one dimer, bridged)", "what_changes": "the crystal", "here": "Si, bridging the two atoms of one dimer (Si and Si)"}, {"series": "elimination from an adsorbed fragment, as the cover of the other sites changes (reaction: SiH₂* → Si* + H₂(g); crystal: Si; face: (001)-2×1; bridging the two atoms of one dimer (Si and Si))", "what_changes": "the cover of the other sites", "here": "none"}, {"series": "elimination from an adsorbed fragment, as the site changes (reaction: SiH₂* → Si* + H₂(g); crystal: Si; face: (001)-2×1; cover of the other sites: none)", "what_changes": "the site", "here": "bridging the two atoms of one dimer (Si and Si)"}, {"series": "elimination from an adsorbed fragment, as the top layers change (reaction: SiH₂* → Si* + H₂(g); crystal: Si; face: (001)-2×1; cover of the other sites: none; site: the two atoms of one dimer, bridged)", "what_changes": "the top layers", "here": "the crystal's own, bridging the two atoms of one dimer (Si and Si)"}], "method": {"slab": "The slab has 7 atomic layers, and was built at the bulk's r²SCAN+rVV10 lattice constants. Its lowest two layers are held, as is the underside's ending of H. The top's reconstruction and cover were chosen, and weren't tested against others. For this record DFT relaxed all but the 64 held atoms of the slab's 147 (Si₁₁₃H₃₄), in a periodic cell of 15.37 by 15.37 Å at 90° (2.36 nm²) that is 25 Å high.", "dft": "Plane-wave PAW DFT in our DFT code, with a cutoff of 510 eV (around which the plane waves fade out), the single k-point (0.25, 0.25), Gaussian smearing of 0.02 eV and a dipole correction. Each gas is one molecule in a box, at the same cutoff. Structures were converged on r²SCAN+rVV10's own forces, to 0.03 eV/Å unless a doubt says otherwise, by our optimiser, in which a learned potential only chooses the next point. Each energy is then a single point with a search for lower electronic states, magnetic ones included. The values in HSE06-D3(BJ), rev-vdW-DF2 and RPBE are such single points on r²SCAN+rVV10's structures, and not those methods' own minima or saddles. RPBE has no dispersion term, so can put a state that dispersion binds, as it does a large adsorbed molecule, far too high.", "search": "Paths were searched with the potential PET-MAD (PET-MAD-S 1.6, learned from r²SCAN without spin), with D3(BJ) added. From 2 choices of reacting atoms it relaxed 112 poses with the bonds half made, tried to climb from 16 of them to saddles, and drove the bonds from 10 other starts, and found 15 paths, repeats included. 3 of the lowest paths were then tried in DFT. The record gives one that runs downhill from the gas if there is one, and otherwise the lowest, preferring those without side reactions. Each saddle has a negative curvature in DFT, and was followed down on both sides. A lower path, or another reaction altogether, may exist.", "zero_point_terms": "They are harmonic, from the vibrations of 5 atoms at and around the reacting bonds, with all the others held. Each is for r²SCAN+rVV10's own states, and needn't suit a method whose value is between others.", "warnings": "The optimiser's points go through the program's interface for dynamics, which can warn of a trajectory's energy whenever the search jumps to an unrelated structure. A real change of electronic state at a given structure shows against its single point, and is then listed as a doubt."}, "known_errors": ["This sort of step hasn't been checked against measurements. Where 17 of our saddles' energies from the gas were set against experiments, mostly for small molecules on silicon and metals, r²SCAN+rVV10 was off by 0.38 eV on average (70% of their mean size), and too low in 16. On the same structures the error was 0.30 eV (55%) in rev-vdW-DF2, 0.28 eV (51%) in RPBE.", "In 94 random steps of this kind, a second search with two to four times the tries found a path more than 0.1 eV lower, or one with no barrier, in 6, where barriers averaged 1.0 eV. Six slower ones hadn't ended, and neither search can find a mechanism that wasn't among its routes.", "On our structures, mostly of non-metals, VASP's single points repeated 133 of r²SCAN+rVV10's barriers to 0.008 eV on average (1% of their mean size), and 159 reaction energies to 0.012 eV (1%). A finer k-mesh moved such values by under 0.01 eV on average (under 1%), and by 0.17 eV at most.", "Energies are electronic ones, extrapolated to no smearing, with no zero-point, thermal or entropy terms and no spin–orbit coupling. They hold for this slab and coverage, and the slab's size wasn't varied for this case."], "doubts": ["Some of these results are doubtful; see the notes after them."], "reacting_bonds": {"site_and_mechanism": "the group's H leaves with one of its own H atoms", "bonds_to_form": ["H147–H146"], "bonds_to_break": ["Si145–H147", "Si145–H146"]}, "outcome": "Two saddles were found on the path.", "values": [{"quantity": "barrier", "definition": "The energy of saddle 2 less that of the surface before the step. It's the path's largest rise from a minimum to a later saddle. The path itself starts 0.71 eV above the latter, and no barrier between those two was calculated. In rev-vdW-DF2 and RPBE, another of the path's saddles or minima gives a larger value, which is the one given.", "eV": {"r²SCAN+rVV10": 1.78, "HSE06-D3(BJ)": 1.72, "rev-vdW-DF2": 1.56, "RPBE": 1.59}, "agreement": "The slab's 3 methods with dispersion span 0.22 eV, or 12% of r²SCAN+rVV10's value.", "zero_point_term_to_add_eV": {"r²SCAN+rVV10": -0.1}}, {"quantity": "reverse barrier", "definition": "The energy of saddle 2 less that of the path's end. It's the largest such rise on the way back from the path's end. In rev-vdW-DF2 and RPBE, another of the path's saddles or minima gives a larger value, which is the one given.", "eV": {"r²SCAN+rVV10": 0.09, "HSE06-D3(BJ)": 0.06, "rev-vdW-DF2": 0.22, "RPBE": 0.25}, "agreement": "The slab's 3 methods with dispersion span 0.16 eV.", "zero_point_term_to_add_eV": {"r²SCAN+rVV10": 0.01}}, {"quantity": "reaction energy", "definition": "The energy of the products apart less that of the surface before the step. It's negative where the step releases energy. The surface after was relaxed from this path's end, and may not be in its lowest form.", "eV": {"r²SCAN+rVV10": 1.74, "HSE06-D3(BJ)": 1.73, "rev-vdW-DF2": 1.4, "RPBE": 1.33}, "agreement": "The slab's 3 methods with dispersion agree on the sign, and span 0.34 eV, or 20% of r²SCAN+rVV10's value. RPBE, without dispersion, has the same sign as r²SCAN+rVV10.", "zero_point_term_to_add_eV": {"r²SCAN+rVV10": -0.15}}, {"quantity": "reaction energy before anything leaves", "definition": "The energy of the path's end less that of the surface before the step.", "eV": {"r²SCAN+rVV10": 1.69, "HSE06-D3(BJ)": 1.66, "rev-vdW-DF2": 1.35, "RPBE": 1.35}, "agreement": "The slab's 3 methods with dispersion agree on the sign, and span 0.34 eV, or 20% of r²SCAN+rVV10's value. RPBE, without dispersion, has the same sign as r²SCAN+rVV10.", "zero_point_term_to_add_eV": {"r²SCAN+rVV10": -0.11}}, {"quantity": "desorption energy of what leaves", "definition": "The energy of the products apart less that of the path's end. It includes the surface's relaxation afterwards, and no barrier to it was searched for.", "eV": {"r²SCAN+rVV10": 0.05, "HSE06-D3(BJ)": 0.08, "rev-vdW-DF2": 0.06, "RPBE": -0.01}, "agreement": "The slab's 3 methods with dispersion agree on the sign, and span 0.03 eV.", "zero_point_term_to_add_eV": {"r²SCAN+rVV10": -0.04}}], "rate_constants": {"about": "log₁₀ of rates in s⁻¹ over one saddle at one site, by harmonic transition-state theory. Each takes its method's energies, and r²SCAN+rVV10's quantum vibrations of the atoms that the zero-point terms cover, with those under 50 cm⁻¹ raised to that. The spread is that of the methods with dispersion. It isn't the whole error, since tunnelling, other paths, anharmonic motion and the other atoms' entropy are left out. None is given where a barrier is too low for the theory, or from a molecule that the method binds by under 3kT. They haven't been checked against measurements, and aren't rates of growth or etching.", "tables": [{"of": "From the surface before the step over saddle 2. In rev-vdW-DF2 and RPBE another saddle or minimum gives a larger rise, so there the step is probably slower.", "rates": [{"celsius": 400, "log10_per_second": {"r²SCAN+rVV10": 1.3, "HSE06-D3(BJ)": 1.7, "rev-vdW-DF2": 3.3, "RPBE": 3.1}, "spread_in_decades": 2.0}, {"celsius": 600, "log10_per_second": {"r²SCAN+rVV10": 4.3, "HSE06-D3(BJ)": 4.7, "rev-vdW-DF2": 5.9, "RPBE": 5.8}, "spread_in_decades": 1.6}, {"celsius": 800, "log10_per_second": {"r²SCAN+rVV10": 6.3, "HSE06-D3(BJ)": 6.6, "rev-vdW-DF2": 7.6, "RPBE": 7.5}, "spread_in_decades": 1.3}, {"celsius": 1000, "log10_per_second": {"r²SCAN+rVV10": 7.6, "HSE06-D3(BJ)": 7.9, "rev-vdW-DF2": 8.7, "RPBE": 8.6}, "spread_in_decades": 1.1}]}]}, "notes": ["HSE06-D3(BJ)'s values are less sure, since the program warned of the surface before the step, saddle 1, saddle 2, the path's end and the surface after the step (dispersion reference change)."], "states": {"about": "All of these are r²SCAN+rVV10's, unless a key names another method. An atom's number is its place in the cell, and a bonded neighbour is any atom within about 1.3 times the sum of the covalent radii, which at a saddle can be a mere contact. Energies count from the surface before the step, with any arriving gas far away. An imaginary wavenumber is from DFT's curvature along a direction that the optimiser's model gave, so its size is a lower limit. Stiff vibrations are the harmonic ones above 1300 cm⁻¹, of the atoms around the reacting bonds alone. Bader's charges are left out where their basins were doubtful, and on a slab with covalent bonds between like atoms, where their signs can mislead. Löwdin's are on another scale, and are too positive by the electrons that their orbitals miss, as their mean shows. A slab's gap and edges are those of the whole thin slab at its k-points, surface states and underside included, so they aren't the material's own. Those points omit Γ, so they can overstate even the slab's gap, and serve only to compare states. Where a molecule has no bound empty level, its LUMO is a state of its box. The dipole is the whole cell's, and is positive where its positive end is on top.", "in_order": [{"state": "the surface before the step", "is": "a minimum", "energy_eV": 0.0, "lengths_Å": {"H147–H146": 2.47, "Si145–H147": 1.48, "Si145–H146": 1.48}, "stiff_vibrations_per_cm": [2199, 2227], "bonded_neighbours_Å": {"Si145": "H147 1.48, H146 1.48, Si11 2.32, Si12 2.32", "H146": "Si145 1.48", "H147": "Si145 1.48"}, "loewdin_charges_e": {"Si145": 0.35, "H146": -0.04, "H147": -0.04, "mean of all atoms": 0.04}, "gap_eV": {"r²SCAN+rVV10": 0.62, "HSE06-D3(BJ)": 1.0}, "band_edges_from_the_vacuum_eV": {"r²SCAN+rVV10": {"highest_filled": -5.23, "lowest_empty": -4.61}, "HSE06-D3(BJ)": {"highest_filled": -5.4, "lowest_empty": -4.4}}, "dipole_e_Å": -0.16}, {"state": "the path's start", "is": "a minimum", "energy_eV": 0.71, "lengths_Å": {"H147–H146": 2.27, "Si145–H147": 1.78, "Si145–H146": 1.52}, "other_bonds_since_the_reactants": "Si12–H147 formed"}, {"state": "saddle 1", "is": "a saddle", "energy_eV": 1.7, "lengths_Å": {"H147–H146": 0.94, "Si145–H147": 1.72, "Si145–H146": 1.66}, "angles_deg": {"Si145–H147–H146": 70, "Si145–H146–H147": 78}, "imaginary_wavenumber_per_cm": 294, "stiff_vibrations_per_cm": [1539, 2069], "bonded_neighbours_Å": {"Si145": "H146 1.66, H147 1.72, Si11 2.41, Si12 2.43", "H146": "H147 0.94, Si145 1.66", "H147": "H146 0.94, Si145 1.72"}, "loewdin_charges_e": {"Si145": 0.1, "H146": 0.09, "H147": 0.14, "mean of all atoms": 0.04}, "gap_eV": {"r²SCAN+rVV10": 0.57, "HSE06-D3(BJ)": 0.95}, "dipole_e_Å": -0.17}, {"state": "intermediate 1", "is": "a minimum", "energy_eV": 1.69, "lengths_Å": {"H147–H146": 0.85, "Si145–H147": 1.82, "Si145–H146": 1.73}}, {"state": "saddle 2", "is": "a saddle", "energy_eV": 1.78, "lengths_Å": {"H147–H146": 0.76, "Si145–H147": 2.44, "Si145–H146": 2.31}, "angles_deg": {"Si145–H147–H146": 71, "Si145–H146–H147": 90}, "imaginary_wavenumber_per_cm": 123, "stiff_vibrations_per_cm": [4106], "bonded_neighbours_Å": {"Si145": "Si12 2.33, Si11 2.35", "H146": "H147 0.76", "H147": "H146 0.76"}, "loewdin_charges_e": {"Si145": 0.16, "H146": 0.06, "H147": 0.08, "mean of all atoms": 0.04}, "gap_eV": {"r²SCAN+rVV10": 0.41, "HSE06-D3(BJ)": 0.78}, "dipole_e_Å": -0.14}, {"state": "the path's end", "is": "a minimum", "energy_eV": 1.69, "lengths_Å": {"H147–H146": 0.74, "Si145–H147": 4.49, "Si145–H146": 4.47}, "stiff_vibrations_per_cm": [4379], "bonded_neighbours_Å": {"Si145": "Si12 2.29, Si11 2.30", "H146": "H147 0.74", "H147": "H146 0.74"}, "loewdin_charges_e": {"Si145": 0.12, "H146": 0.05, "H147": 0.03, "mean of all atoms": 0.04}, "gap_eV": {"r²SCAN+rVV10": 0.46, "HSE06-D3(BJ)": 0.81}, "dipole_e_Å": -0.24}, {"state": "the surface after the step", "is": "a minimum", "bonded_neighbours_Å": {"Si145": "Si12 2.29, Si11 2.30"}, "loewdin_charges_e": {"Si145": 0.13, "mean of all atoms": 0.04}, "gap_eV": {"r²SCAN+rVV10": 0.45, "HSE06-D3(BJ)": 0.81}, "band_edges_from_the_vacuum_eV": {"r²SCAN+rVV10": {"highest_filled": -5.13, "lowest_empty": -4.67}, "HSE06-D3(BJ)": {"highest_filled": -5.26, "lowest_empty": -4.46}}, "dipole_e_Å": -0.25}, {"state": "the leaving gas", "is": "a molecule of H₂", "lengths_Å": {"H147–H146": 0.74}, "stiff_vibrations_per_cm": [4429], "bonded_neighbours_Å": {"H146": "H147 0.74", "H147": "H146 0.74"}, "loewdin_charges_e": {"H146": 0.04, "H147": 0.04, "mean of all atoms": 0.04}, "homo_lumo_gap_eV": {"r²SCAN+rVV10": 10.91, "HSE06-D3(BJ)": 11.49}}]}, "structures": {"about": "Positions in Å of the reacting groups and the atoms that hold them, with the vacuum along +z. The slab is periodic in its plane, so two bonded atoms may be printed a cell apart. The minima and saddles are r²SCAN+rVV10's.", "the path's start": "Si11 8.42 7.70 15.01; Si12 10.78 7.68 14.80; Si145 9.44 7.80 17.14; H146 9.57 6.28 17.11; H147 11.05 7.85 16.38", "saddle 1": "Si11 8.44 7.67 14.97; Si12 10.82 7.70 14.86; Si145 9.70 8.05 16.99; H146 9.82 6.43 17.33; H147 10.39 6.52 16.60", "saddle 2": "Si11 8.42 7.69 14.97; Si12 10.89 7.69 14.92; Si145 9.71 8.38 16.81; H146 9.62 6.48 18.12; H147 9.92 6.07 17.56", "the path's end": "Si11 8.28 7.68 15.00; Si12 10.92 7.72 14.97; Si145 9.61 8.79 16.51; H146 7.54 5.01 17.70; H147 8.17 4.66 17.52"}, "notes_on_the_results": {"doubts": ["The path's start lies 0.71 eV above the surface before the step. No path up to it was converged, so a higher saddle may lie there."]}, "run_times": ["relaxations with the learned potential PET-MAD and D3(BJ) (147 atoms): 35 s on 8 vCPUs (AMD EPYC).", "r²SCAN+rVV10 relaxation in our DFT code, with the learned potential PET-MAD choosing the steps, 4 runs (145 to 147 atoms): 45 to 82 s each on 16 vCPUs (AMD EPYC).", "r²SCAN+rVV10 single point in our DFT code, with a search for lower electronic states, 10 runs (145 to 147 atoms): 117 to 727 s each on 16 vCPUs (AMD EPYC).", "search for the step's paths with the learned potential PET-MAD and D3(BJ) (147 atoms): 2,363 s on 16 vCPUs (AMD EPYC).", "r²SCAN+rVV10 search for saddles and their ends in our DFT code, with the learned potential PET-MAD choosing the steps (147 atoms): 3,071 s on 16 vCPUs (AMD EPYC).", "r²SCAN+rVV10 relaxation of a molecule in our DFT code, with the learned potential PET-MAD choosing the steps (2 atoms): 15 s on 8 vCPUs (AMD EPYC).", "r²SCAN+rVV10 single point of a molecule in our DFT code, with a search for lower electronic states (2 atoms): 17 s on 8 vCPUs (AMD EPYC).", "rev-vdW-DF2 single point of a molecule in our DFT code, with a search for lower electronic states (2 atoms): 12 s on 8 vCPUs (AMD EPYC).", "RPBE single point of a molecule in our DFT code, with a search for lower electronic states (2 atoms): 6 s on 8 vCPUs (AMD EPYC).", "HSE06-D3(BJ) single point of a molecule in our DFT code, with a search for lower electronic states (2 atoms): 11 s on 8 vCPUs (AMD EPYC).", "rev-vdW-DF2 single point in our DFT code, with a search for lower electronic states (147 atoms): 74 s on 16 vCPUs (AMD EPYC).", "RPBE single point in our DFT code, with a search for lower electronic states (147 atoms): 41 s on 16 vCPUs (AMD EPYC).", "HSE06-D3(BJ) single point in our DFT code, with a search for lower electronic states (147 atoms): 22 s on one H200.", "rev-vdW-DF2 single points on 4 structures in our DFT code, with a search for lower electronic states (147 atoms): 238 s on 16 vCPUs (AMD EPYC).", "RPBE single points on 4 structures in our DFT code, with a search for lower electronic states (147 atoms): 263 s on 16 vCPUs (AMD EPYC).", "HSE06-D3(BJ) single points on 4 structures in our DFT code, with a search for lower electronic states (147 atoms): 98 s on one H200.", "r²SCAN+rVV10 force constants by finite differences in our DFT code, 5 runs (145 to 147 atoms): 228 to 404 s each on 16 vCPUs (AMD EPYC).", "r²SCAN+rVV10 force constants by finite differences in our DFT code (2 atoms): 26 s on 8 vCPUs (AMD EPYC)."]}